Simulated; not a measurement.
{"property": "capture of carriers at a defect's level", "host": "Hf₀.₅Zr₀.₅O₂ in hafnia's polar orthorhombic form, with Hf and Zr in alternate (001) planes", "formula": "HfZrO4", "space_group": "Pc", "defect": "La on a site of Zr next to N on a site of O", "symbol": "La_Zr–N_O", "level": "(+2/+1)", "lies_on": "site 2 of O's 4 kinds (2 Hf and 1 Zr at a mean 2.11 Å in the crystal)", "series": ["Capture at the levels of La_Zr–N_O in Hf₀.₅Zr₀.₅O₂ in hafnia's polar orthorhombic form, with Hf and Zr in alternate (001) planes", "Capture at the (+2/+1) level of La_Zr in Hf₀.₅Zr₀.₅O₂ in hafnia's polar orthorhombic form, with Hf and Zr in alternate (001) planes, alone and with a neighbouring defect", "Capture at the (+2/+1) level of N_O in Hf₀.₅Zr₀.₅O₂ in hafnia's polar orthorhombic form, with Hf and Zr in alternate (001) planes, alone and with a neighbouring defect"], "method": "Every value is calculated by DFT, and not measured, in our plane-wave PAW DFT code. Each is under its method's name: the screened hybrid HSE06; DD-r²SCAN, which is r²SCAN with a share of 1/ε∞ = 0.205 of unscreened exact exchange; the middle-range hybrid HISS; or plain r²SCAN, whose gap is too narrow. The cell has 144 sites, on r²SCAN's lattice, with one mean-value k-point and smooth cutoffs centred on 510 eV (HSE06 and HISS) and 540 eV (DD-r²SCAN and r²SCAN). Each charge's start came from a search of many sites, shapes and spins in r²SCAN and HSE06, on an earlier build. HSE06 relaxed those starts. To find two states that a downhill path joins, one charge's structure is then given the other charge and relaxed. Each method relaxed both states at those spins, and followed each along the line through the minima, with closed shells kept unpolarised. Lower electronic states were searched for at both minima's structures, and not at the other points. The points take a looser SCF tolerance than the default, which moved a test's energy by under 0.2 meV. Where the carrier leaves its orbital on the defect, the difference of the two curves is extended as a straight line. Levels have Kumagai and Oba's correction (Phys. Rev. B 89, 195205), and count from that method's own band edges. The ions beyond the cell are added, as a second vibration that a point charge displaces, to the relaxation energies, Huang–Rhys factors, light, barriers and cross-sections. Cross-sections follow Alkauskas, Yan and Van de Walle (Phys. Rev. B 90, 075202), on each method's anharmonic curves. All take HSE06's electron–phonon coupling with the bands within 26 meV of the edge, uncorrected for the cell's charge, and a point charge's Sommerfeld factor at HSE06's harmonic mean mass. That analysis is by our own code. There is no spin–orbit coupling, dispersion term, vibrational entropy or narrowing of the gap by vibrations.", "lab_check": {"result": "This kind missed most of the marks that were set before it was compared with measurements. Only its levels passed. The figures are HSE06's, mostly for Si, Ge and GaN, and no gate oxide or silicon nitride was checked.", "levels": "Passed in HSE06 and DD-r²SCAN, and missed in the other two. 55 of 57 were found, and missed by 0.13 eV on average (10% of the gap), and by up to 0.67. DD-r²SCAN's missed by 0.13, HISS's by 0.18 and r²SCAN's by 0.28. Differences within a host missed by 0.14 eV, which is 90% of their mean size, though those over 0.2 eV had the right sign in 93% of pairs. The only three in oxides (Ga₂O₃ and ZnO) were all about 0.4 eV too shallow (34 to 71% of their depth). HSE06's gaps of GaN and AlN are 8% too narrow, and the other hybrids' 5 to 16% too wide. Oxides' gaps may be further off.", "relaxation_energies": "Missed. 20 were too large by 0.17 eV on average (53% of the measured mean), as an offset and not a factor, and the other hybrids' were larger still. In GaN about 0.07 eV of that comes from how the measured ones are defined. Changes within a host were good to 28%, and those over 0.1 eV had the right sign in 96% of pairs. Ten phonon energies were 37% too low, largely as they leave out the ions beyond the cell.", "light": "Missed. All 16 energies were too low, by 0.45 eV on average (17%; DD-r²SCAN's missed by 12% and HISS's by 11%) and by up to 1.3 in ZnO, though changes over 0.2 eV within a host all had the right sign. Ten widths in GaN were within 11% on average, but their order was unreliable.", "cross_sections": "Missed badly. 30 of 44 got a value. The 16 that release under three times their relaxation energy were off by a median factor of 10, and by up to 10⁵. The other 14 were off by a median factor of about 6,000, and by up to 10¹⁰ or more, nearly all too low, as were all 7 at attractive centres.", "barriers": "Missed. The cross-sections' own had a value for only 11, which missed by 0.02 eV on average, or as much as their size. Of the 16 classical barriers on the curves, 8 were under 0.1 eV, and the rest were 0.12 to 2.3 eV. So a high barrier or a small cross-section here doesn't show that the real capture is slow."}, "known_error": "A random sample, of 69 levels of 25 defects, was repeated in HSE06 in a cell about twice as large, at one k-point. In gaps over 2 eV the levels moved by 0.3% of the gap on average, the relaxation energies by 1.5% of their mean and the barriers by 5% of theirs. In narrower gaps those were 1.3%, 7% and 27%, the last mostly in a few cases. Cross-sections typically moved under twofold, but at worst by over 10⁵ (in Ge). By the later, fuller set of those repeats, about one in nine distances between the minima, and one in seven Huang–Rhys factors, moved by 10% or more. Searching 26 crossings in all coordinates changed their barriers by about 20% of their mean, and lowered 5 by over 0.1 eV. In a small cell, VASP's HSE06 repeated 172 sums of the two relaxation energies to 0.3% of their mean in the wider gaps, and to 0.5% in the narrower. In one more it ended in another electronic state, and was 55% higher. A barrier that rests on an extended curve is rough. Searching 61 defects again, with three times the random moves, found a lower state at 7 of their 183 stable charges (4%).", "definitions": "Q is the mass-weighted distance along the straight line from the higher charge's minimum (x = 0) to the lower's (x = 1). A charge's relaxation energy is its energy at the other's structure above its own minimum. Its phonon energy is from the cell's curvature along Q about that minimum, and its Huang–Rhys factor counts the phonons in its relaxation. A barrier on the curves is the least classical energy at which the two states meet, with the carrier at its band's edge. Tunnelling or a crossing off the line can make a real activation energy far lower, and a repulsive centre's field adds to it. Marcus's is (released − λ)²/4λ, for the mean relaxation energy λ, where the two are within twofold. A capture is inverted if it releases more than the final charge's relaxation energy. Light's energies are vertical ones, between the level and that band's edge. They're given where they lie in the gap and both charges keep the carrier on the defect, and don't show that it glows. A width is at half height, for a Gaussian. It takes one vibration along the line for all those in the cell, and so is narrower than they would give wherever soft and stiff ones both take part. A cross-section is for direct capture by many phonons alone, into one final structure, and is the coefficient over √(3kT/m), with the density-of-states mass. It leaves out capture through excited or hydrogen-like states, other vibrations, Auger capture and light, so a real one can be far larger. The carrier is taken to be in its band, though many oxides trap holes by themselves. A host's atom between the sites, with an empty site beside it, has sometimes just swung aside by about 1 Å, with its bonds whole. A small v is a vacancy.", "notes_with_values_in_HSE06_unless_they_name_another_method": ["In this host HSE06 traps a hole with no defect, about 0.35 eV from its band's edge. So a defect binds one only by as much as its level is deeper than that.", "Some of these results are doubtful; see the notes after them."], "band_gap_eV": {"HSE06": 5.62, "DD-r²SCAN": 6.33, "HISS": 6.49, "r²SCAN": 4.47}, "level_above_valence_band_eV": {"HSE06": 1.83, "DD-r²SCAN": 1.99, "HISS": 2.3, "r²SCAN": 0.91}, "distance_between_the_minima_u½Å": {"HSE06": 5.22, "DD-r²SCAN": 5.16, "HISS": 5.22, "r²SCAN": 5.11}, "longest_move_of_an_atom_Å": {"HSE06": 0.63, "DD-r²SCAN": 0.62, "HISS": 0.64, "r²SCAN": 0.61}, "part_of_each_relaxation_energy_from_ions_beyond_the_cell_eV": 0.29, "states": [{"charge": 2, "net_spin_μB": 0, "structure_in_HSE06": "One La lies on a 7-fold site of Zr, with 7 O at 2.21 to 2.80 Å and 1 N at 3.22 Å. One N lies between the sites, with 2 O at 1.44 to 1.45 Å, 2 Hf at 2.11 to 2.28 Å and 1 La at 3.22 Å. A 3-fold site of O is empty, 2.14 Å from the La and 1.14 Å from the N. Those two atoms are 3.22 Å apart. Of the host's other atoms, these have drawn apart: Hf–O from 2.14 to 2.81 Å.", "relaxation_energy_eV": {"HSE06": 2.3, "DD-r²SCAN": 2.32, "HISS": 2.61, "r²SCAN": 1.69}, "phonon_energy_meV": {"HSE06": 72, "DD-r²SCAN": 71, "HISS": 78, "r²SCAN": 64}, "Huang_Rhys_factor": {"HSE06": 31.0, "DD-r²SCAN": 32.0, "HISS": 33.0, "r²SCAN": 25.0}}, {"charge": 1, "net_spin_μB": 1, "structure_in_HSE06": "One La lies on a 7-fold site of Zr, with 7 O at 2.22 to 2.85 Å and 1 N at 2.64 Å. One N lies 0.64 Å from a 3-fold site of O, with 1 O at 1.35 Å, 2 Hf at 2.15 to 2.22 Å and 1 La at 2.64 Å. Those two atoms are 2.64 Å apart. Of the host's other atoms, these have drawn apart: Hf–O from 2.14 to 3.06 Å.", "relaxation_is_a_rough_one_from_an_extended_curve_in": "r²SCAN", "relaxation_energy_eV": {"HSE06": 3.59, "DD-r²SCAN": 3.85, "HISS": 3.98, "r²SCAN": 3.76}, "phonon_energy_meV": {"HSE06": 33, "DD-r²SCAN": 33, "HISS": 35, "r²SCAN": 32}, "Huang_Rhys_factor": {"HSE06": 100.0, "DD-r²SCAN": 110.0, "HISS": 110.0, "r²SCAN": 110.0}}], "electron_capture": {"reaction": "La_Zr–N_O(+2) + e⁻ → La_Zr–N_O(+1)", "centre": "attractive", "energy_released_eV": {"HSE06": 3.79, "DD-r²SCAN": 4.34, "HISS": 4.19, "r²SCAN": 3.56}, "barrier_rests_on_an_extended_curve_in": "HSE06, DD-r²SCAN, HISS and r²SCAN", "barrier_on_the_curves_eV": {"HSE06": 0.01, "DD-r²SCAN": 0.0, "HISS": 0.02, "r²SCAN": 0.01}, "Marcus's_barrier_eV": {"HSE06": 0.06, "DD-r²SCAN": 0.13, "HISS": 0.06}, "emitted_light_eV": {"HSE06": 0.19, "DD-r²SCAN": 0.49, "HISS": 0.21}, "no_cross_section": "No usable electron–phonon coupling was obtained."}, "hole_capture": {"reaction": "La_Zr–N_O(+1) + h⁺ → La_Zr–N_O(+2)", "centre": "repulsive", "energy_released_eV": {"HSE06": 1.83, "DD-r²SCAN": 1.99, "HISS": 2.3, "r²SCAN": 0.91}, "barrier_on_the_curves_eV": {"HSE06": 0.09, "DD-r²SCAN": 0.04, "HISS": 0.04}, "Marcus's_barrier_eV": {"HSE06": 0.11, "DD-r²SCAN": 0.1, "HISS": 0.08}, "absorbed_light_that_frees_the_carrier_eV": {"HSE06": 5.43, "DD-r²SCAN": 5.84, "HISS": 6.28}, "doubts_on_the_cross_section": "The coupling along the line is very weak, as it is where symmetry forbids it, so other vibrations, or a band just past the edge, may carry the capture. The coupling was taken at a minimum beyond the stretch over which the curves follow one orbital, so it may be another orbital's.", "direct_multiphonon_cross_section_at_300_K_cm²": {"HSE06": 1.1e-18, "DD-r²SCAN": 5.2e-18, "HISS": 5.9e-18, "r²SCAN": 4.2e-22}, "its_range_among_the_hybrids_in_decades": 0.7, "in_HSE06": {"coupling_eV_per_u½Å": 0.0031, "coupling_taken_at": "La_Zr–N_O(+2)", "Sommerfeld_factor_at_300_K": 0.016, "coefficient_at_300_K_cm³_per_s": 8.4e-12, "cross_section_cm²": {"150 K": 1.6e-19, "450 K": 3.1e-18}, "its_activation_energy_near_300_K_eV": 0.07}}, "agreement_between_methods": {"the_level_lies": {"in the gap's lower half": "HSE06, DD-r²SCAN, HISS and r²SCAN"}, "the_lower_barrier_on_the_curves_is": {"the electron's": "HSE06 and r²SCAN", "neither, within 0.05 eV or both too high": "DD-r²SCAN and HISS"}, "the_electron's_capture_is": {"inverted": "HSE06, DD-r²SCAN and HISS", "not inverted": "r²SCAN"}, "the_hole's_capture_is": {"not inverted": "HSE06, DD-r²SCAN, HISS and r²SCAN"}, "range_of_λ_among_the_hybrids_as_percent_of_its_mean": 11}, "atoms_in_HSE06": {"orbital_that_takes_the_carrier": "By Löwdin's projections at x = 0.5 and one k-point, which can make like atoms differ, it has 47% on N1 (mostly p), 23% on O1 (mostly p) and 11% on O2 (mostly p), and 1% on the half of the atoms that is furthest from the defect.", "bonds_and_near_distances_that_change_most_Å_from_+2_to_+1": ["O1–N1 1.440 → 2.584", "La1–N1 3.223 → 2.640", "Zr3–N1 3.310 → 3.018", "Zr1–O1 2.415 → 2.125", "Hf3–O2 2.811 → 3.057", "O2–La1 3.613 → 3.403"], "columns": "atom | place at x = 0, in Å from the defect's middle | move to x = 1, in Å | moments at x = 0 and 1, in μB | Bader charges likewise", "nearest_atoms": ["La1 | 0.70 0.75 -1.46 | -0.01 0.01 0.00 | 0.00 0.05 | 2.20 2.19", "N1 | -0.72 -0.55 1.12 | 0.20 0.07 -0.59 | 0.00 0.57 | -0.30 -0.58", "O1 | -1.12 -0.32 2.49 | -0.11 0.25 0.49 | 0.00 0.03 | -0.93 -1.35", "O2 | -1.98 -0.76 0.44 | 0.16 0.01 -0.17 | 0.00 0.23 | -0.92 -0.83", "Hf1 | -1.82 1.25 1.06 | 0.07 -0.10 0.14 | 0.00 0.01 | 2.66 2.69", "O3 | 1.48 -1.14 -2.31 | 0.00 0.00 0.01 | 0.00 0.00 | -1.35 -1.35", "Hf2 | 0.99 -2.05 1.11 | -0.01 0.02 -0.05 | 0.00 0.04 | 2.74 2.74", "O4 | 2.08 1.95 -0.08 | 0.01 0.01 -0.01 | 0.00 0.00 | -1.38 -1.38", "O5 | -1.26 -0.27 -2.31 | 0.02 -0.03 -0.06 | 0.00 0.00 | -1.35 -1.34", "O6 | 2.27 1.93 -2.81 | 0.01 0.03 -0.01 | 0.00 0.01 | -1.37 -1.37", "O7 | 2.38 -0.74 0.22 | 0.05 -0.01 0.01 | 0.00 0.00 | -1.41 -1.40", "O8 | -0.58 2.28 -2.84 | 0.01 0.00 0.01 | 0.00 0.00 | -1.38 -1.39", "O9 | -0.66 2.31 -0.18 | -0.01 -0.02 0.06 | 0.00 0.01 | -1.38 -1.38", "O10 | -0.59 -2.85 -0.24 | -0.04 -0.09 -0.04 | 0.00 0.00 | -1.39 -1.38", "Zr1 | 0.67 0.85 3.61 | -0.08 -0.05 0.01 | 0.00 0.00 | 2.74 2.74", "Zr2 | -2.09 -1.98 3.62 | 0.04 0.14 -0.03 | 0.00 0.01 | 2.75 2.75", "Zr3 | -1.99 -1.96 -1.59 | 0.01 -0.03 -0.05 | 0.00 0.01 | 2.72 2.71", "Hf3 | -4.43 -1.93 1.14 | -0.06 -0.03 -0.01 | 0.00 0.00 | 2.77 2.75"]}, "curves_in_HSE06": {"columns": "x | Q in u½Å | the cell's energy in eV above its own minimum, of La_Zr–N_O(+2) | of La_Zr–N_O(+1). Brackets mark a point that the curve leaves out, as one charge's electrons are changing their state there or before it, and a dash one that wasn't obtained.", "points": ["-0.30 | -1.55 | 2.679 | –", "-0.24 | -1.25 | 1.453 | –", "-0.17 | -0.89 | 0.615 | –", "-0.14 | -0.72 | 0.371 | (3.848)", "0.00 | 0.00 | 0.000 | (3.308)", "0.17 | 0.87 | 0.252 | 2.609", "0.33 | 1.74 | 0.688 | 1.621", "0.50 | 2.61 | 1.093 | 0.879", "0.67 | 3.48 | 1.431 | 0.388", "0.83 | 4.35 | 1.726 | 0.098", "1.00 | 5.22 | 2.011 | 0.000", "1.20 | 6.27 | 2.401 | 0.142", "1.41 | 7.37 | 2.967 | 0.603", "1.62 | 8.48 | (3.800) | 1.407", "1.84 | 9.63 | – | 2.615"]}, "host_crystal": {"primitive_cell_Å": ["0.0000 5.0511 0.0000", "-0.0077 0.0000 5.0781", "5.2654 0.0000 -0.0080"], "supercell_matrix": [[-2, 1, -1], [1, -2, -1], [-1, -2, 1]], "nearest_image_Å": 12.5, "means_over_directions_in_r²SCAN": {"optical_permittivity": 4.88, "static_permittivity": 23.6, "mean_longitudinal_optical_phonon_meV": 83}, "masses_of_one_band_and_valley_in_HSE06": {"electron": {"density_of_states": 1.8, "harmonic_mean": 1.8}, "hole": {"density_of_states": 2.5, "harmonic_mean": 1.7}}}, "notes_on_the_results": {"notes_with_values_in_HSE06_unless_they_name_another_method": ["In La_Zr–N_O(+2), N has left its site.", "At the other charge's structure La_Zr–N_O(+2) has a lower electronic state than the one whose values are given: by 0.20 eV in HSE06 (net spin 0 μB), 0.30 eV in DD-r²SCAN (net spin 0 μB), 0.30 eV in HISS (net spin 0 μB) and 0.27 eV in r²SCAN (net spin 2 μB).", "This La_Zr–N_O(+1) lies 0.03 eV above the lowest that was found at that charge, which lies on site 3 of O's 4 kinds (2 Hf and 2 Zr at a mean 2.19 Å in the crystal). The level between the two charges' lowest states, which needs a change of site, is at 1.80 eV from the valence band's edge.", "In HSE06, DD-r²SCAN and HISS the carrier changes its orbital on the defect between the minima. The curves keep to one orbital, so barriers beyond that change are less sure.", "In HSE06, DD-r²SCAN, HISS and r²SCAN an atom moves by over 0.6 Å, so one straight vibration describes the change only roughly."]}, "run_times": ["HSE06 relaxation and search for lower electronic states in our DFT code, 3 runs (144 atoms): 29 to 49 s each on one H100.", "HSE06 in our DFT code: both charges' relaxations, the points of both curves, and the searches for lower electronic states (144 atoms): 257 s on one H100.", "HSE06 relaxation of the perfect supercell, and band edges in the primitive cell, in our DFT code (144 atoms): 24 s on one H200.", "HSE06 electron–phonon couplings with the band edges in our DFT code (144 atoms): 71 s on one H100.", "DD-r²SCAN in our DFT code: both charges' relaxations, the points of both curves, and the searches for lower electronic states (144 atoms): 309 s on one H100.", "DD-r²SCAN relaxation of the perfect supercell, and band edges in the primitive cell, in our DFT code (144 atoms): 24 s on one H200.", "HISS in our DFT code: both charges' relaxations, the points of both curves, and the searches for lower electronic states (144 atoms): 389 s on one H100.", "HISS relaxation of the perfect supercell, and band edges in the primitive cell, in our DFT code (144 atoms): 34 s on one H200.", "r²SCAN in our DFT code: both charges' relaxations, the points of both curves, and the searches for lower electronic states (144 atoms): 1,340 s on 32 vCPUs (AMD EPYC 9755).", "r²SCAN relaxation of the perfect supercell, and band edges in the primitive cell, in our DFT code (144 atoms): 17 s on 32 vCPUs (AMD EPYC)."]}